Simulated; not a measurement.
{"formula": "Ba2BiHfO6", "space_group": "I4/m", "property": "electric field gradients and quadrupole couplings", "method": {"name": "r²SCAN", "program": "dft", "known_error": "In our tests on 74 crystals, 83 quadrupole couplings of various elements lay typically 10% from the measured ones, and within 25% four times in five, though small ones can be far off."}, "notes": ["The gradients are for atoms at rest. Vzz is the tensor's principal value of largest size. A coupling is the size of eQVzz/h, for the isotope's tabulated quadrupole moment Q (Stone, IAEA, INDC(NDS)-0833, 2021, and for Bi arXiv:2503.19488). A site's number counts its element's sites in the structure's order. The gradients are calculated with harder PAW data than usual, which can change the gradients at elements other than Bi by about a tenth.", "Spin–orbit coupling is left out, which can move the gradients at and beside Bi and Hf. In our tests it moved some heavy elements' by next to nothing, and Bi's in Bi₂Se₃ by over half."], "caution": "Some of these results are doubtful; see the notes after them.", "values": {"sites": {"Ba": {"Vzz_1e21_V_per_m2": -6.29, "asymmetry": 0.0, "isotope": "137Ba", "quadrupole_coupling_size_MHz": 35.9, "highest_NQR_line_MHz": 17.9}, "Bi": {"Vzz_1e21_V_per_m2": 0.97, "asymmetry": 0.0, "Vzz_axis": "along c (towards a neighbouring O)", "isotope": "209Bi", "quadrupole_coupling_size_MHz": 9.92, "highest_NQR_line_MHz": 1.65}, "Hf": {"Vzz_1e21_V_per_m2": 1.15, "asymmetry": 0.0, "isotope": "177Hf", "quadrupole_coupling_size_MHz": 94.0, "highest_NQR_line_MHz": 20.1}, "O1": {"Vzz_1e21_V_per_m2": 5.71, "asymmetry": 0.0, "isotope": "17O", "quadrupole_coupling_size_MHz": 3.53, "highest_NQR_line_MHz": 1.06}, "O2": {"Vzz_1e21_V_per_m2": 5.94, "asymmetry": 0.05, "isotope": "17O", "quadrupole_coupling_size_MHz": 3.67, "highest_NQR_line_MHz": 1.1}}}, "structure": {"cell": {"a": 6.02, "c": 8.613}, "sites": [["Ba", "4d", 0, 0.5, 0.25], ["Bi", "2a", 0, 0, 0], ["Hf", "2b", 0, 0, 0.5], ["O", "4e", 0, 0, 0.2589], ["O", "8h", 0.2208, 0.2972, 0]], "relaxed_in": "r²SCAN", "starting_structure": "a calculated one from the Alexandria database"}, "ground_state": {"method": "r²SCAN", "program": "dft", "energy_above_hull_meV_per_atom": 63, "magnetic_order": "none"}, "notes_on_the_results": {"notes": ["By Löwdin's projections, Bi's p orbital along the axis of Vzz holds 0.55 electrons, and the two across it 0.55 each on average. These counts move charge from anions to cations, so they compare only between sites with like neighbours, and to about 0.03 electron. In our tests an imbalance of under 0.2 electron followed the gradient poorly.", "At Ba, Hf, O1 and O2, a coarser mesh of k-points may change the gradient by up to a quarter, or by 0.04 × 10²¹ V/m² where it is small.", "The remaining notes are on the crystal's structure and ground state.", "The crystal's relaxation began in space group P-1 with 10 atoms in the primitive cell, and ended within 0.03 Å of the higher symmetry of space group I4/m.", "By the formula's charges, its Bi has a partly filled s shell, so in the real crystal those ions may split into two valences and open a gap. In our tests BaBiO₃, SrBiO₃ and BiO₂ were metals with one Bi site, but had gaps in lower forms with two."]}, "run_times": {"this_property": ["r²SCAN single point with electric field gradients, 2 runs (10 atoms, 800 eV cutoff): 79 s (11×11×11 k-mesh) and 3.2 min (14×14×14 k-mesh) on 16 vCPUs (AMD EPYC).", "r²SCAN single point (10 atoms, 8×8×8 k-mesh): 28 s on 16 vCPUs (AMD EPYC).", "Together these used 79 vCPU-minutes."]}}